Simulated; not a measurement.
{"formula": "PdCuAu4", "space_group": "C2/m", "property": "plasma frequency and Fermi velocity", "method": {"name": "r²SCAN", "program": "The DFT code and BoltzTraP2 26.3.1", "known_error": "In our tests on 28 metals, its plasma frequencies missed the measured ones by 13% in the median and were mostly too high, most of all in the magnets Fe and FeSn, at 1.7 and 2.6 times the measured."}, "notes": ["BoltzTraP2 interpolated the bands from 1628 irreducible k-points. The sums over the Fermi surface are at 300 K, without spin–orbit coupling. The plasma frequency is Drude's, unscreened. All electrons are taken to have one mean free path λ, which isn't calculated. Correlations that make electrons heavier are left out."], "values": {"plasma_frequency_eV": 7.08, "rms_fermi_velocity_1e5_m_per_s": 10.7, "resistivity_times_mean_free_path_1e-16_ohm_m2": 10.9, "lowest_plasma_frequency_eV": 6.68, "highest_plasma_frequency_eV": 7.36, "resistivity_times_mean_free_path_along_best_axis_1e-16_ohm_m2": 10.5, "resistivity_times_mean_free_path_along_worst_axis_1e-16_ohm_m2": 11.8}, "structure": {"cell": {"a": 7.436, "b": 4.761, "c": 5.593, "beta": 98.81}, "sites": [["Pd", "2a", 0, 0, 0], ["Cu", "2c", 0, 0, 0.5], ["Au", "4i", 0.3291, 0, 0.836], ["Au", "4i", 0.3318, 0, 0.3424]], "relaxed_in": "r²SCAN", "starting_structure": "a calculated one from the Alexandria database"}, "ground_state": {"method": "r²SCAN", "program": "dft", "energy_above_hull_meV_per_atom": 43, "magnetic_order": "none"}, "notes_on_the_results": {"notes": ["The plasma frequency is 7.36 eV at 2° from c, 7.17 along b and 6.68 at 2° from the normal to the bc plane, with a root mean square of 7.08. On their own k-mesh, these sums have 0.27 states per eV and atom at the Fermi level.", "The resistivity times λ is 11.8 × 10⁻¹⁶ Ω m² at 3° from the normal to the bc plane and 10.5 across that direction, with a harmonic mean of 10.9."]}, "run_times": {"this_property": ["r²SCAN single point with band energies, 6 runs (6 atoms, 486 k-points): from 10 s (bands at 234 k-points) to 13 s (bands at 814 k-points) on 16 vCPUs (AMD EPYC), summing to 71 s.", "BoltzTraP2, band interpolation and Boltzmann transport, 3 runs (6 atoms, 4 bands): from 8 s (234 irreducible k-points) to 16 s (608 irreducible k-points) on 4 vCPUs, summing to 38 s.", "Together these used 21 vCPU-minutes."]}}